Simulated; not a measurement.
{"formula": "Ag2Al2Se3S", "space_group": "C2", "property": "quasiparticle band gap", "method": {"name": "G₀W₀ from r²SCAN with the DFT code's correction for the incomplete basis, without phonons or spin–orbit coupling, but for the values that name the coupling", "program": "The DFT code, with the basis correction from", "known_error": "In our tests on 29 compounds of Ag, G₀W₀ from r²SCAN with the basis correction and the self-energy's diagonal alone missed 16 measured band gaps by 0.2 eV on average (by 7% in the median) and by 0.4 at worst, and was too wide in 4 and too narrow in 12. It lay from 0.27 eV below to 0.70 eV above the 13 measured optical gaps, which excitons can lower, and differed from them by 9% in the median. Spin–orbit coupling was included in those tests."}, "notes": ["For the gap with spin–orbit coupling, each band edge is moved as the coupling moves it in r²SCAN.", "Excitons absorb light below this gap: by some tens of meV in a covalent semiconductor, by up to several tenths of an eV in an oxide, and by 1 to 4 eV where molecular ions or separate groups, such as NO₂⁻ or VO₄³⁻, hold them.", "Coordinates of k are in the reciprocal axes of the conventional cell."], "caution": "Some of these results are doubtful; see the notes after them.", "structure": {"cell": {"a": 12.223, "b": 5.982, "c": 5.883, "beta": 118.28}, "sites": [["Ag", "4c", 0.1158, 0, 0.8415], ["Al", "4c", 0.1233, 0.489, 0.3775], ["Se", "2a", 0, 0.7069, 0], ["Se", "4c", 0.2539, 0.7348, 0.7204], ["S", "2b", 0, 0.296, 0.5]], "relaxed_in": "r²SCAN", "starting_structure": "a calculated one from the Open Quantum Materials Database"}, "values": {"band_gap_eV": 2.97, "gap_type": "direct, or nearly so", "valence_top_at": "Γ", "conduction_bottom_at": "Γ", "least_direct_gap_eV": 2.97, "numerical_error_eV": 0.25, "quasiparticle_weight_at_valence_top": 0.77, "quasiparticle_weight_at_conduction_bottom": 0.81, "gap_between_the_same_states_in_r²SCAN_eV": 1.96, "gap_between_the_same_states_with_bare_exchange_eV": 8.9, "band_gap_with_spin_orbit_eV": 2.95, "least_direct_gap_with_spin_orbit_eV": 2.95}, "ground_state": {"method": "r²SCAN", "program": "dft", "energy_above_hull_meV_per_atom": 3, "band_gap_eV": 1.96, "magnetic_order": "none"}, "notes_on_the_results": {"notes": ["Other k-points, in another valley or along a flat band, lie so near an edge in energy that whether the gap is direct is too close to tell. Taken at face value, the valence band is 0.02 eV lower at a point near k = (0, 0.61, 0) than at Γ.", "On 27 k-points, with the screening and the empty bands cut off at 100 eV, G₀W₀'s gap is an unconverged 2.63 eV between the final edge states. Extrapolating the mesh, from 16 and 27 points, changes that by +0.04 eV. The DFT code's own correction for the incomplete basis, taken from two further runs on that finer mesh, one without it and one with it and with the program's own choice of bands and screening cutoff, changes it by +0.30 eV. The numerical error is about ±0.25 eV, mostly from the basis. The basis's share of that error isn't measured for this crystal, but is taken as 40% of the correction, and at least 0.25 eV.", "The compact d levels of Ag converge very slowly with the basis in GW, so where they form a band edge, the gap rests on the DFT code's correction for that basis, and may be off by a few tenths of an eV.", "As is usual, this G₀W₀ takes only the self-energy's diagonal, and linearises the quasiparticle equation. The weights Z are from the runs without the basis correction.", "The DFT code gives the quasiparticle levels and their correction for the basis, and our own scripts extrapolate them in k-points and interpolate them onto a denser mesh of k-points."]}, "run_times": {"this_property": ["G₀W₀@r²SCAN quasiparticle energies with their ground state, 2 runs (8 atoms, 479 bands, 100 eV screening cutoff): 23 s (16 k-points) and 38 s (3×3×3 k-mesh) on 4 vCPUs (AMD EPYC).", "r²SCAN single point with band energies, 2 runs (8 atoms, 60 k-points): 8 s (bands at 1 k-point) and 10 s (bands at 12 k-points) on 4 vCPUs (AMD EPYC).", "G₀W₀@r²SCAN quasiparticle energies without the basis correction, with their ground state (8 atoms, 3×3×3 k-mesh, 479 bands, 100 eV screening cutoff): 1.9 min on 4 vCPUs (Intel Xeon).", "G₀W₀@r²SCAN quasiparticle energies with the basis correction, with their ground state (8 atoms, 3×3×3 k-mesh, 298 bands, 101 eV screening cutoff): 85 s on 4 vCPUs (Intel Xeon).", "r²SCAN+SOC single point with band energies (8 atoms, 60 k-points, with a search for the band edges over many further k-points): 23 s on 16 vCPUs (AMD EPYC).", "Together these used 25 vCPU-minutes."]}}